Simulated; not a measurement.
{"series": "Core levels after adsorption of the hydrides of Si, P, S and Cl on dried amorphous SiO₂, with strained, exposed Si and 1.4 free OH per nm²", "what_changes": "the element", "about": "These values are gathered from the members' own records, and the series may have further members that aren't given here. A pair of members is compared in the methods that have both. The methods disagree on it if two put it in opposite orders, each by more than any stated margin, and it's otherwise too close to tell if one is within that margin. Signs are counted likewise. A percentage is null where the mean size is within the margin. Agreement between methods doesn't show that they're right.", "quantities": [{"quantity": "shift of the named atom's line from the free molecule's, in eV", "methods_and_checks": ["Plane-wave PAW DFT in VASP 6.6.1, as the difference of total energies with and without a core hole, corrected on a surface for the hole's periodic images. Each functional takes the same structure, which r²SCAN+rVV10 in our DFT code relaxed, mostly from a learned potential's proposal. Each element's binding energies are tied to one measured line, so the functionals' agreement on their size shows little, and it's their changes between members that test them. The runs have a frozen core, and on our test molecules r²SCAN's 2p shifts of Al, Si, P and S were on average 6 to 7% larger than all-electron PySCF's, by up to 0.6 eV, and some metals' were off by as large a share or more. A small shift whose initial- and final-state parts nearly cancel can be off by a larger one. A member with unlike atoms of an element gives the sort that its note names. Unless the quantity names an element, that atom can be of another element from one member to the next, as the one that binds comes first. Outside metals each face has its own zero, its vacuum level, so a change of binding energy between faces includes that of their potentials, and spectra wouldn't show it as it stands. Members can differ in their site and coverage, and their own records have the known errors."], "members": [{"member": "PH3", "note": "2p3/2 of P in PH3, bonded to 3 H, and to Si of the surface; counted from free PH3's P bonded to 3 H; its sort is unchecked against measurements", "r²SCAN": 1.52, "HSE06": 1.59, "PBEsol": 1.38}, {"member": "H2S", "note": "2p3/2 of S in H2S, bonded to 2 H, and to Si of the surface; counted from free H2S's S bonded to 2 H; its sort is unchecked against measurements", "r²SCAN": 1.53, "HSE06": 1.57, "PBEsol": 1.41}], "agreement": {"margin": 0.1, "all methods": {"on_each_member's_sign": {"agree": 2, "disagree": 0}, "on_each_pair's_order": {"agree": 0, "disagree": 0, "too_close_to_tell": 1}}, "HSE06 against r²SCAN": {"on_each_member's_sign": {"agree": 2, "disagree": 0}, "on_each_pair's_order": {"agree": 0, "disagree": 0, "too_close_to_tell": 1}, "mean_difference": 0.055, "mean_absolute_difference_as_percent_of_the_mean_size": 3.6, "mean_absolute_difference_in_changes_between_members_as_percent_of_their_mean_size": null}, "PBEsol against r²SCAN": {"on_each_member's_sign": {"agree": 2, "disagree": 0}, "on_each_pair's_order": {"agree": 0, "disagree": 0, "too_close_to_tell": 1}, "mean_difference": -0.13, "mean_absolute_difference_as_percent_of_the_mean_size": 8.5, "mean_absolute_difference_in_changes_between_members_as_percent_of_their_mean_size": null}}}, {"quantity": "shift from the substrate's own line, of a surface atom that the species has changed, in eV", "methods_and_checks": ["Plane-wave PAW DFT in VASP 6.6.1, as the difference of total energies with and without a core hole, corrected on a surface for the hole's periodic images. Each functional takes the same structure, which r²SCAN+rVV10 in our DFT code relaxed, mostly from a learned potential's proposal. Each element's binding energies are tied to one measured line, so the functionals' agreement on their size shows little, and it's their changes between members that test them. The runs have a frozen core, and on our test molecules r²SCAN's 2p shifts of Al, Si, P and S were on average 6 to 7% larger than all-electron PySCF's, by up to 0.6 eV, and some metals' were off by as large a share or more. A small shift whose initial- and final-state parts nearly cancel can be off by a larger one. A member with unlike atoms of an element gives the sort that its note names. Unless the quantity names an element, that atom can be of another element from one member to the next, as the one that binds comes first. Outside metals each face has its own zero, its vacuum level, so a change of binding energy between faces includes that of their potentials, and spectra wouldn't show it as it stands. Members can differ in their site and coverage, and their own records have the known errors."], "members": [{"member": "PH3", "note": "2p3/2 of surface Si bonded to 4 O, and to P of the species; its sort is unchecked against measurements", "r²SCAN": 0.45, "HSE06": 0.51, "PBEsol": 0.46}, {"member": "H2S", "note": "2p3/2 of surface Si bonded to 4 O, and to S of the species; its sort is unchecked against measurements", "r²SCAN": 0.7, "HSE06": 0.77, "PBEsol": 0.67}], "agreement": {"margin": 0.1, "all methods": {"on_each_member's_sign": {"agree": 2, "disagree": 0}, "on_each_pair's_order": {"agree": 1, "disagree": 0}}, "HSE06 against r²SCAN": {"on_each_member's_sign": {"agree": 2, "disagree": 0}, "on_each_pair's_order": {"agree": 1, "disagree": 0}, "mean_difference": 0.065, "mean_absolute_difference_as_percent_of_the_mean_size": 11.3, "mean_absolute_difference_in_changes_between_members_as_percent_of_their_mean_size": 4.0}, "PBEsol against r²SCAN": {"on_each_member's_sign": {"agree": 2, "disagree": 0}, "on_each_pair's_order": {"agree": 1, "disagree": 0}, "mean_difference": -0.01, "mean_absolute_difference_as_percent_of_the_mean_size": 3.5, "mean_absolute_difference_in_changes_between_members_as_percent_of_their_mean_size": 16.0}}}]}